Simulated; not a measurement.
{"formula": "TaVO5", "space_group": "Pnma", "property": "phonon spectrum", "method": {"name": "harmonic phonons by finite displacements in r²SCAN", "program": "Our DFT code for the forces and phonopy 4.13 for the interpolation, with our own scripts for the force constants and sums", "known_error": "In our tests of r²SCAN, 11 of 136 crystals with a measured structure had an imaginary mode, and in 7 crystals whose lowest mode was at 20i to 73i cm⁻¹, VASP's lay within 9 cm⁻¹ of it."}, "notes": ["The force constants are from frozen waves at 8 distinct wavevectors, on a superlattice that is at least 11 Å across.", "The LO–TO splitting is from Born charges and ε∞ found by perturbation theory in our DFT code with r²SCAN.", "The optical frequencies at Γ are without the shift of the longitudinal modes.", "The zone's boundary is listed only where a wave doubles the cell.", "The dispersion's lines are in the reciprocal axes of the conventional cell, and run from Γ up to the wave that doubles the primitive cell. A point with * is interpolated, which is least sure for the lowest branches, and can make a real mode imaginary. At ζ = 0 the longitudinal modes have their shift for that direction.", "A negative frequency is an imaginary one.", "Wavevectors q are in the reciprocal axes of the conventional cell.", "The values leave out spin–orbit coupling.", "The remaining notes are on the crystal's structure and ground state.", "In our tests on thirteen oxides of pentavalent V, the gap in r²SCAN was from 13% narrower than the measured one to 30% wider, and more often wider."], "caution": "Some of these results are doubtful; see the notes after them.", "structure": {"cell": {"a": 11.895, "b": 5.55, "c": 6.974}, "sites": [["Ta", "4c", 0.0586, 0.25, 0.1573], ["V", "4c", 0.3456, 0.25, 0.9702], ["O", "4a", 0, 0, 0], ["O", "4c", 0.2046, 0.25, 0.0275], ["O", "4c", 0.423, 0.25, 0.1771], ["O", "8d", 0.1237, -0.0005, 0.342]], "relaxed_in": "r²SCAN", "starting_structure": "a measured one from the Crystallography Open Database"}, "values": {"has_imaginary_modes": true, "most_imaginary_frequency_cm-1": -21, "most_imaginary_at": "q = (1/2, 0, 1/2)", "highest_frequency_cm-1": 1072, "optical_frequencies_at_gamma_cm-1": [-20, 14, 48, 59, 67, 80, 91, 94, 95, 123, 126, 126, 132, 140, 149, 156, 161, 166, 172, 181, 183, 185, 192, 196, 211, 220, 220, 232, 234, 235, 244, 265, 265, 266, 266, 268, 292, 296, 310, 316, 319, 319, 324, 334, 353, 354, 359, 368, 375, 376, 380, 383, 384, 390, 393, 397, 404, 412, 419, 424, 431, 626, 627, 699, 700, 723, 727, 741, 764, 778, 781, 783, 792, 797, 966, 972, 976, 1015, 1046, 1063, 1071], "highest_longitudinal_frequency_at_gamma_cm-1": 1072, "frequencies_at_zone_boundary_cm-1": {"q = (1/2, 0, 1/2)": [-21, -21, 43, 43, 57, 57, 85, 85, 85, 85, 91, 91, 93, 93, 136, 136, 144, 144, 157, 157, 173, 173, 189, 189, 211, 211, 219, 219, 222, 222, 238, 238, 241, 241, 249, 249, 255, 255, 298, 298, 301, 301, 306, 306, 333, 333, 339, 339, 347, 347, 378, 378, 384, 384, 388, 388, 393, 393, 396, 396, 420, 420, 434, 434, 629, 629, 710, 710, 731, 731, 758, 758, 785, 785, 790, 790, 964, 964, 975, 975, 1052, 1052, 1057, 1057], "q = (0, 0, 1/2)": [-19, -19, 51, 51, 57, 57, 77, 77, 80, 80, 91, 91, 96, 96, 132, 132, 142, 142, 164, 164, 177, 177, 186, 186, 197, 197, 209, 209, 237, 237, 241, 241, 246, 246, 247, 247, 253, 253, 293, 293, 296, 296, 320, 320, 333, 333, 345, 345, 354, 354, 375, 375, 376, 376, 391, 391, 392, 392, 398, 398, 408, 408, 438, 438, 629, 629, 713, 713, 726, 726, 760, 760, 785, 785, 790, 790, 966, 966, 974, 974, 1052, 1052, 1057, 1057], "q = (1/2, 0, 0)": [-13, -13, 40, 40, 44, 44, 70, 70, 91, 91, 95, 95, 109, 109, 125, 125, 137, 137, 161, 161, 178, 178, 180, 180, 198, 198, 199, 199, 225, 225, 233, 233, 238, 238, 277, 277, 281, 281, 290, 290, 298, 298, 312, 312, 336, 336, 347, 347, 357, 357, 376, 376, 380, 380, 388, 388, 392, 392, 401, 401, 412, 412, 433, 433, 626, 626, 703, 703, 732, 732, 772, 772, 782, 782, 795, 795, 968, 968, 985, 985, 1034, 1034, 1069, 1069], "q = (0, 1/2, 1/2)": [51, 51, 64, 64, 65, 65, 76, 76, 121, 121, 138, 138, 153, 153, 155, 155, 170, 170, 175, 175, 175, 175, 191, 191, 195, 195, 213, 213, 230, 230, 240, 240, 261, 261, 262, 262, 276, 276, 287, 287, 304, 304, 309, 309, 326, 326, 328, 328, 333, 333, 347, 347, 377, 377, 382, 382, 384, 384, 389, 389, 409, 409, 422, 422, 677, 677, 678, 678, 725, 725, 753, 753, 785, 785, 786, 786, 971, 971, 977, 977, 1056, 1056, 1056, 1056], "q = (1/2, 1/2, 0)": [60, 60, 60, 60, 89, 89, 89, 89, 108, 108, 108, 108, 155, 155, 155, 155, 171, 171, 171, 171, 193, 193, 193, 193, 225, 225, 225, 225, 247, 247, 247, 247, 255, 255, 255, 255, 278, 278, 278, 278, 290, 290, 290, 290, 325, 325, 325, 325, 346, 346, 346, 346, 374, 374, 374, 374, 394, 394, 394, 394, 421, 421, 421, 421, 687, 687, 687, 687, 744, 744, 744, 744, 783, 783, 783, 783, 975, 975, 975, 975, 1058, 1058, 1058, 1058], "q = (0, 1/2, 0)": [64, 64, 65, 65, 75, 75, 94, 94, 99, 99, 130, 130, 151, 151, 154, 154, 162, 162, 182, 182, 190, 190, 197, 197, 207, 207, 229, 229, 243, 243, 249, 249, 255, 255, 264, 264, 272, 272, 278, 278, 288, 288, 298, 298, 316, 316, 330, 330, 346, 346, 357, 357, 371, 371, 378, 378, 380, 380, 397, 397, 410, 410, 432, 432, 680, 680, 701, 701, 724, 724, 759, 759, 779, 779, 785, 785, 971, 971, 978, 978, 1056, 1056, 1060, 1060], "q = (1/2, 1/2, 1/2)": [64, 64, 64, 64, 76, 76, 76, 76, 119, 119, 119, 119, 152, 152, 152, 152, 167, 167, 167, 167, 190, 190, 190, 190, 214, 214, 214, 214, 238, 238, 238, 238, 265, 265, 265, 265, 270, 270, 270, 270, 311, 311, 311, 311, 327, 327, 327, 327, 336, 336, 336, 336, 383, 383, 383, 383, 386, 386, 386, 386, 417, 417, 417, 417, 677, 677, 677, 677, 739, 739, 739, 739, 785, 785, 785, 785, 974, 974, 974, 974, 1056, 1056, 1056, 1056]}, "dispersion_cm-1": {"(ζ, 0, 0)": {"ζ = 0": [-20, 0, 0, 0, 14, 48, 59, 70, 80, 91, 94, 95, 123, 126, 126, 132, 140, 149, 156, 161, 166, 172, 181, 185, 192, 196, 200, 211, 220, 220, 232, 234, 244, 265, 265, 266, 266, 268, 292, 295, 304, 310, 319, 319, 324, 334, 353, 354, 354, 359, 368, 375, 376, 380, 383, 384, 390, 393, 397, 406, 412, 419, 431, 436, 626, 627, 700, 710, 723, 741, 764, 778, 781, 783, 792, 797, 966, 970, 976, 1003, 1015, 1046, 1063, 1072], "ζ = 1/4*": [-19, 5, 23, 24, 44, 47, 61, 64, 83, 91, 93, 103, 112, 123, 126, 126, 128, 157, 157, 161, 165, 173, 181, 189, 192, 195, 195, 211, 219, 225, 231, 233, 238, 255, 269, 271, 275, 277, 288, 290, 309, 310, 310, 313, 327, 340, 347, 351, 355, 359, 371, 376, 380, 381, 385, 386, 391, 393, 397, 407, 409, 418, 431, 435, 626, 627, 700, 707, 726, 738, 767, 777, 781, 782, 793, 796, 967, 969, 979, 995, 1023, 1042, 1065, 1071], "ζ = 1/2": [-13, -13, 40, 40, 44, 44, 70, 70, 91, 91, 95, 95, 109, 109, 125, 125, 137, 137, 161, 161, 178, 178, 180, 180, 198, 198, 199, 199, 225, 225, 233, 233, 238, 238, 277, 277, 281, 281, 290, 290, 298, 298, 312, 312, 336, 336, 347, 347, 357, 357, 376, 376, 380, 380, 388, 388, 392, 392, 401, 401, 412, 412, 433, 433, 626, 626, 703, 703, 732, 732, 772, 772, 782, 782, 795, 795, 968, 968, 985, 985, 1034, 1034, 1069, 1069]}, "(0, ζ, 0)": {"ζ = 0": [-20, 0, 0, 0, 16, 48, 59, 67, 80, 91, 94, 95, 126, 126, 132, 140, 149, 155, 161, 166, 172, 179, 183, 185, 192, 196, 211, 220, 220, 232, 234, 235, 244, 261, 265, 266, 266, 268, 284, 292, 295, 310, 316, 319, 319, 324, 334, 353, 354, 359, 368, 375, 376, 380, 383, 384, 390, 394, 397, 404, 412, 419, 424, 431, 626, 699, 700, 705, 723, 727, 741, 764, 778, 781, 792, 797, 966, 972, 976, 1008, 1015, 1046, 1063, 1071], "ζ = 1/4*": [41, 49, 50, 54, 82, 87, 88, 95, 95, 102, 103, 117, 118, 133, 137, 138, 166, 173, 175, 184, 184, 188, 191, 195, 199, 209, 211, 212, 224, 226, 227, 230, 250, 256, 261, 267, 269, 269, 279, 290, 293, 295, 313, 314, 317, 327, 340, 341, 343, 354, 360, 370, 373, 376, 380, 385, 387, 389, 393, 396, 406, 419, 424, 434, 650, 694, 699, 703, 723, 726, 745, 764, 777, 781, 790, 793, 967, 972, 976, 993, 1033, 1045, 1068, 1069], "ζ = 1/2": [64, 64, 65, 65, 75, 75, 94, 94, 99, 99, 130, 130, 151, 151, 154, 154, 162, 162, 182, 182, 190, 190, 197, 197, 207, 207, 229, 229, 243, 243, 249, 249, 255, 255, 264, 264, 272, 272, 278, 278, 288, 288, 298, 298, 316, 316, 330, 330, 346, 346, 357, 357, 371, 371, 378, 378, 380, 380, 397, 397, 410, 410, 432, 432, 680, 680, 701, 701, 724, 724, 759, 759, 779, 779, 785, 785, 971, 971, 978, 978, 1056, 1056, 1060, 1060]}, "(0, 0, ζ)": {"ζ = 0": [-20, 0, 0, 0, 14, 48, 59, 67, 80, 91, 94, 95, 123, 126, 126, 132, 148, 149, 156, 161, 166, 181, 182, 183, 185, 196, 211, 220, 220, 232, 234, 235, 239, 244, 265, 265, 266, 266, 292, 295, 310, 315, 316, 319, 319, 334, 343, 353, 354, 359, 368, 375, 376, 380, 383, 384, 390, 393, 397, 404, 417, 424, 425, 431, 626, 627, 699, 721, 723, 727, 764, 778, 781, 783, 792, 797, 966, 972, 976, 992, 1015, 1046, 1068, 1071], "ζ = 1/4*": [-16, -15, 25, 40, 43, 46, 65, 79, 83, 89, 91, 92, 106, 121, 128, 130, 133, 147, 158, 159, 175, 176, 180, 187, 196, 209, 216, 218, 220, 224, 237, 239, 240, 242, 251, 262, 267, 274, 275, 297, 299, 308, 316, 319, 324, 339, 348, 350, 353, 355, 371, 375, 376, 380, 383, 383, 392, 393, 397, 403, 414, 416, 428, 438, 627, 628, 704, 719, 722, 730, 762, 767, 781, 785, 790, 795, 963, 971, 977, 980, 1031, 1048, 1065, 1067], "ζ = 5/12*": [-21, -17, 40, 52, 59, 61, 67, 71, 88, 88, 91, 92, 93, 102, 129, 132, 133, 154, 158, 165, 172, 178, 184, 191, 195, 200, 210, 214, 226, 236, 239, 240, 243, 248, 252, 252, 253, 257, 288, 291, 298, 301, 320, 320, 330, 336, 343, 348, 354, 354, 374, 375, 375, 377, 389, 391, 392, 392, 395, 401, 408, 411, 436, 439, 629, 629, 710, 715, 724, 728, 760, 761, 783, 786, 789, 792, 964, 969, 973, 976, 1046, 1052, 1059, 1060], "ζ = 1/2": [-19, -19, 51, 51, 57, 57, 77, 77, 80, 80, 91, 91, 96, 96, 132, 132, 142, 142, 164, 164, 177, 177, 186, 186, 197, 197, 209, 209, 237, 237, 241, 241, 246, 246, 247, 247, 253, 253, 293, 293, 296, 296, 320, 320, 333, 333, 345, 345, 354, 354, 375, 375, 376, 376, 391, 391, 392, 392, 398, 398, 408, 408, 438, 438, 629, 629, 713, 713, 726, 726, 760, 760, 785, 785, 790, 790, 966, 966, 974, 974, 1052, 1052, 1057, 1057]}}, "density_of_states": {"bin_width_cm-1": 100, "percent_of_modes": [11, 18, 20, 22, 5, 0, 4, 11, 0, 5, 5], "percent_imaginary": 0.2}, "mean_frequency_cm-1": null, "zero_point_energy_meV_per_atom": null, "vibrational_entropy_J_per_K_mol_atoms": null, "isochoric_heat_capacity_J_per_K_mol_atoms": null}, "ground_state": {"method": "r²SCAN", "program": "our DFT code", "energy_above_hull_meV_per_atom": 0, "magnetic_order": "none"}, "notes_on_the_results": {"notes": ["There are imaginary modes at 4 of the 8 wavevectors that were calculated. The lowest calculated mode is 21i cm⁻¹ at q = (1/2, 0, 1/2). It has 93% of its kinetic energy on O. O moves furthest. So the crystal would probably distort at 0 K, unless zero-point motion prevents it. Heat can make such a structure stable, which harmonic phonons can't show.", "The sums over the modes don't count as values, since they need every mode to be real. With every imaginary mode, which is 0.2% of all, taken as a real one of the same size, the sums over the zone give a mean frequency of 386 cm⁻¹, a zero-point energy of 71.8 meV per atom, and at 298 K an entropy of 20.9 and a heat capacity of 18.5 J/(K·mol of atoms). The lowest gap in the spectrum runs from 439 to 626 cm⁻¹."]}, "run_times": {"this_property": ["Our DFT code, r²SCAN single point (28 atoms, 32 k-points): 23 s on 4 vCPUs (AMD EPYC).", "Our DFT code, r²SCAN single point, 112 runs: from 11 s (28 atoms, 32 k-points) to 30 s (56 atoms, 16 k-points) on 16 vCPUs, summing to 42 min.", "Our DFT code, r²SCAN DFPT permittivity and Born charges with their ground state (28 atoms, 36 k-points, further k-points of its own for the field's response): 25 s on 16 vCPUs (AMD EPYC).", "phonopy, phonon spectrum and thermal properties from given force constants (28 atoms): 5 s on 4 vCPUs (AMD EPYC).", "phonopy, phonon density of states from given force constants (28 atoms): 3 s on 4 vCPUs (AMD EPYC).", "phonopy, phonon dispersion from given force constants (28 atoms): 2 s on 4 vCPUs (AMD EPYC).", "Together these used 11 vCPU-hours."]}}